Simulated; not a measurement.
{"formula": "Li3Tl3ZnBr8", "space_group": "R-3m", "property": "spin–orbit splittings at the band edges", "method": {"name": "r²SCAN with spin–orbit coupling", "program": "dft", "known_error": "In our tests on 11 semiconductors with no atom heavier than tellurium, r²SCAN's split-off energies were typically 5% under the measured ones (in Carrier and Wei, arXiv:cond-mat/0403409), while its gaps are usually too narrow, and its spin splittings have had only one test against measurement (Sakano et al., arXiv:1205.3005)."}, "notes": ["The bands, and so the gap, were made self-consistent with spin–orbit coupling, with no atom moved.", "The crystal has an inversion, which with time reversal keeps every level twofold, so no band's spins are split.", "Coordinates of k are in the reciprocal axes of the conventional cell.", "The remaining notes are on the crystal's structure and ground state.", "Without spin–orbit coupling, the gap in r²SCAN+rVV10 of a halide of Tl or Pb is typically about 10% too narrow.", "With spin–orbit coupling a gap in r²SCAN+rVV10 is usually too narrow, so it needn't be nearer the real one than the gap without."], "values": {"r²SCAN_gap_without_the_coupling_eV": 2.25, "r²SCAN_gap_with_the_coupling_eV": 2.07, "valence_top_at": "zone-boundary point k = (0, 0, 1.5)", "conduction_bottom_at": "Γ", "valence_spin_splitting_meV": 0, "valence_spin_splitting_coefficient_α_eV_Å": 0, "conduction_spin_splitting_meV": 0, "conduction_spin_splitting_coefficient_α_eV_Å": 0}, "structure": {"cell": {"a": 7.923, "c": 22.993}, "sites": [["Li", "9d", 0.5, 0, 0.5], ["Tl", "9e", 0.5, 0, 0], ["Zn", "3b", 0, 0, 0.5], ["Br", "6c", 0, 0, 0.2315], ["Br", "18h", 0.161, 0.839, 0.5635]], "relaxed_in": "r²SCAN+rVV10", "starting_structure": "a calculated one from the Alexandria database"}, "ground_state": {"method": "r²SCAN+rVV10", "program": "dft", "energy_above_hull_meV_per_atom": 65, "magnetic_order": "none"}, "notes_on_the_results": {"notes": ["Without the coupling, neither edge is a threefold level that lies clear of the other bands, so no split-off energy is given."]}, "run_times": {"this_property": ["r²SCAN single point, 2 runs (15 atoms): 22 s (25 k-points) and 28 s (100 k-points) on 4 vCPUs (Intel Xeon).", "r²SCAN single point with band energies (15 atoms, 25 k-points, bands at 38 k-points): 6 s on 16 vCPUs (Intel Xeon).", "r²SCAN single point with band energies (15 atoms, 25 k-points, bands at 6 k-points): 13 s on 4 vCPUs (Intel Xeon).", "r²SCAN+SOC single point with band energies (15 atoms, 25 k-points, with a search for the band edges over many further k-points): 13 s on 16 vCPUs (Intel Xeon).", "Together these used 9.3 vCPU-minutes."]}}